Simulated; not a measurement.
{"formula": "Nb2Pd3Se8", "space_group": "Pbam", "property": "point defect", "of": {"defect": "As on Se's site", "site": ["Se", "4g", 0.0316, 0.8427, 0]}, "method": {"name": "r²SCAN supercell at one k-point, searched from several starting structures in PBEsol, corrected for its size, and set against HSE06's band edges", "program": "VASP 6.6.1, with our DFT code for the band edges and the permittivity, and pydefect 0.10.1 for the correction", "known_error": "Twenty-four acceptors' levels were 0.26 eV from measured ones on average, and mostly too deep; formation energies were 0.5 eV off for Schottky and Frenkel pairs, nearly all in halides, and a like calculation of neutral oxygen vacancies was 0.8 eV off."}, "caution": "Some of these results are doubtful; see the notes after them.", "structure": {"cell": {"a": 11.029, "b": 15.384, "c": 3.592}, "sites": [["Pd", "2a", 0, 0, 0], ["Pd", "4g", 0.1398, 0.2776, 0], ["Nb", "4h", 0.2, 0.8776, 0.5], ["Se", "4g", 0.0316, 0.8427, 0], ["Se", "4g", 0.2227, 0.0011, 0], ["Se", "4h", 0.0672, 0.3756, 0.5], ["Se", "4h", 0.2341, 0.7131, 0.5]], "relaxed_in": "r²SCAN", "starting_structure": "a calculated one from the Materials Project"}, "values": {"host_band_gap_eV": 1.01, "stable_charges": [0, -1], "transition_levels": [{"charges": "0/-1", "above_valence_band_eV": 0.43, "below_conduction_band_eV": 0.58}], "formation_energy_with_fermi_level_at_valence_band_top_eV": {"+1": 1.52, "0": 1.2, "-1": 1.63}, "formation_energy_with_fermi_level_in_mid_gap_eV": 1.12, "growth_for_these_energies": {"favours_the_defect": "most", "chemical_potentials_from_elements_at_0_K_eV": {"As": -0.32, "Se": -0.55}, "in_equilibrium_with": ["solid PdAs₂ from the Materials Project", "solid Pd₇As₃ (structure by analogy)", "solid NbSe₂ from the Materials Project"]}, "unpaired_electrons": {"0": 1, "-1": 0}, "capture_of_a_carrier": {"charge_before": 0, "captures": "electron", "zero_phonon_line_eV": 0.58, "relaxation_energy_eV": 0.08, "mean_phonon_energy_meV": null, "huang_rhys_factor": null, "classical_barrier_to_nonradiative_capture_eV": null, "emission_peak_if_radiative_eV": 0.49, "emission_width_at_300_K_eV": 0.16}}, "ground_state": {"method": "r²SCAN", "program": "our DFT code", "energy_above_hull_meV_per_atom": 0, "magnetic_order": "none"}, "notes_on_the_results": {"notes": ["Charges from +1 to −1 were calculated, in a supercell of 78 atoms whose images lie 10.8 Å apart. There, at one mean-value k-point, away from Γ, VASP relaxed ten defect structures with PBEsol, and then, with r²SCAN, the best at each charge that the defect held. A relaxation stops, often at its first step in the second functional, once it is predicted to gain under 4 meV more in the first or 8 meV in the second, and that gain is counted. One that runs out of steps may have up to 50 meV left. The size correction (after Kumagai and Oba) uses a static permittivity of 12.9 to 19.2 by axis. Of three sites it is on the one that is lowest at a charge of −1, by 0.09 and 0.14 eV in PBEsol. Its other charges were started only there, and on another site its levels may differ. Of the four sites that Se has, only three were calculated.", "Aligned by the mean electrostatic potential, HSE06's valence-band top lies 0.25 eV below r²SCAN's, and its conduction-band bottom 0.05 eV above r²SCAN's, whose gap is 0.70 eV with the supercell's settings. Unless it is said below, a deep level stays put while those edges move, so its depth changes by that edge's shift.", "No positive state was found to be stable in the gap (though the crossing (+1/0) lies only 0.32 eV inside the valence band).", "At a charge of −1, it has 2 Pd at 2.45 to 2.58 Å and 2 Nb at 2.64 Å, where Se had 2 Pd at 2.44 to 2.65 Å and 2 Nb at 2.64 Å. At a charge of 0, with one unpaired electron and 50% of the atoms' spin on one As, one Pd and two Nb, it has 2 Pd at 2.43 to 2.53 Å and 2 Nb at 2.68 Å, where Se had 2 Pd at 2.44 to 2.65 Å and 2 Nb at 2.64 Å.", "At a charge of 0 the defect can capture an electron from the conduction-band bottom, which frees 0.58 eV. The atoms then move, by 1.5 amu^½ Å in mass-weighted distance, and give 0.08 eV to phonons, so the emission peaks at 0.49 eV. They relax too little within the cell for the phonons' energy to be told from noise, but by a classical estimate the band is 0.16 eV wide at half its height at 300 K. As it came, that energy is 23 meV, for a Huang–Rhys factor of 3.6, which is only for information. The two states' parabolas cross 0.73 eV up, which is the classical barrier to capture without light. Any error in HSE06's gap passes into these energies. With so little relaxation the barrier can't be told from noise either. In our tests in GaN, this method's emission peaks were 0.15 to 0.9 eV too low.", "These further numbers aren't settled. At a charge of 0 the search for a trapped hole found one that is bound by 0.30 eV, but only 14% of it lies on its leading atom. The distortion that traps the hole costs 0.09 eV, so that its light would peak at 0.62 eV.", "At a charge of +1, where it isn't stable, the last carriers may be the band's own, which only so small a cell holds near the defect. Only the nearest neighbours are listed, so longer bonds may be left out.", "The remaining notes are on the crystal's structure and ground state.", "At its size, the gap in r²SCAN is typically 20 to 40% too narrow, by our tests, and can be under half the real one."]}, "run_times": {"this_property": ["Our DFT code, r²SCAN single point (26 atoms, 20 k-points): 37 s on 4 vCPUs (Intel Xeon).", "Our DFT code, HSE06 single point with band energies (26 atoms, 24 k-points, bands at 4 k-points): 7.4 min on 32 vCPUs (Intel Xeon).", "Our DFT code, HSE06 single point (26 atoms, 24 k-points): 7.0 min on 32 vCPUs (Intel Xeon).", "Our DFT code, r²SCAN single point with band energies (26 atoms, 32 k-points, bands at 4 k-points): 84 s on 4 vCPUs (Intel Xeon).", "Our DFT code, r²SCAN DFPT Γ-point phonons, permittivity and Born charges with their ground state (26 atoms, 72 k-points, further k-points of its own for the field's response): 11 min on 16 vCPUs (Intel Xeon).", "pydefect, finite-size charge corrections, 17 runs: 2 to 3 s each on 4 vCPUs (AMD EPYC), summing to 35 s.", "Its runs, timed or not, include those on the perfect crystal, and any on an element, but not those behind its hull of competing phases."]}}